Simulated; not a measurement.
{"formula": "Mn5Co8Ga3", "space_group": "R-3m", "property": "magnetic ground state among collinear orders", "method": {"name": "r²SCAN", "program": "dft", "known_error": "On metals of V to Ni other than oxides and halides in our tests, it told rightly whether a magnet has a net moment or is an antiferromagnet in 82 of 96, made strong magnets' net moments 14% too large on average, and gave moments to 13 of 22 that have no magnetic order. Its competing phases and elements may have used any of our builds. Put on one zero, their energies agreed within 0.13 meV per atom in nine of ten, but about one magnetic run in fifty ended in another state."}, "notes": ["The moments are spins alone, and a site's is that within a sphere whose radius is about 0.4 of its atom's shortest bond.", "A label such as Mn1 counts that element's sites, in the structure's order.", "The polarisation is averaged over about 0.1 eV.", "Moments that are too large can reverse the polarisation's sign, as they do in iron.", "r²SCAN puts the magnetic metals Cr, Fe and Co too low in energy beside many of their compounds, so one that has been made can seem unstable, most of all where that element is among its competing phases.", "In our tests r²SCAN made most magnetic metals' net moments too large, a few by over half. A weak moment can be several times too large, and even a large one may not be real."], "caution": "Some of these results are doubtful; see the notes after them.", "structure": {"cell": {"a": 4.044, "c": 39.657}, "sites": [["Mn", "3a", 0, 0, 0], ["Mn", "6c", 0, 0, 0.1264], ["Mn", "6c", 0, 0, 0.374], ["Co", "6c", 0, 0, 0.0634], ["Co", "6c", 0, 0, 0.1879], ["Co", "6c", 0, 0, 0.3124], ["Co", "6c", 0, 0, 0.4367], ["Ga", "3b", 0, 0, 0.5], ["Ga", "6c", 0, 0, 0.25]], "relaxed_in": "r²SCAN", "starting_structure": "a guess, made by putting other elements into another crystal's structure, and relaxing or resizing it with learned potentials"}, "values": {"magnetic_order": "ferrimagnetic", "kind_of_order_is_decided_in_this_method": true, "net_moment_μB_per_formula_unit": 4.26, "magnetisation_T": 0.26, "site_moments_μB": {"Mn1": 3.27, "Mn2": -3.16, "Mn3": 3.19, "Co1": 1.24, "Co2": -1.07, "Co3": 1.34, "Co4": -1.09, "Ga1": 0.08}, "spin_polarisation_at_fermi_level_percent": 15, "list_of_orders": [{"order": "parallel spins", "energy_meV_per_magnetic_atom": 0}, {"order": "the ground state's order (spins opposed in none of the Co1–Mn1 pairs at 2.44 Å, none of the Co1–Mn3 pairs at 2.45 Å, none of the Co2–Mn2 pairs at 2.46 Å and all of the Co4–Mn3 pairs at 2.46 Å)", "energy_meV_per_magnetic_atom": 2.6}, {"order": "spins opposed in none of the Co1–Mn1 pairs at 2.44 Å, none of the Co1–Mn3 pairs at 2.45 Å, 1/4 of the Co2–Mn2 pairs at 2.46 Å and none of the Co4–Mn3 pairs at 2.46 Å", "energy_meV_per_magnetic_atom": 3.4}, {"order": "spins opposed in all of the Co1–Mn1 pairs at 2.44 Å, none of the Co1–Mn3 pairs at 2.45 Å, none of the Co2–Mn2 pairs at 2.46 Å and none of the Co4–Mn3 pairs at 2.46 Å", "energy_meV_per_magnetic_atom": 63}]}, "ground_state": {"method": "r²SCAN", "program": "dft", "energy_above_hull_meV_per_atom": 14}, "notes_on_the_results": {"notes": ["By their coarse meshes of k-points, the list's energies can be several meV off.", "Spins are parallel out to 2.46 Å, and opposed in all of the Co4–Mn3 pairs at 2.49 Å and in all of the Co1–Mn2 pairs at 2.50 Å.", "This is the lowest state found from 64 collinear starts. The list's distances and energies, per Mn or Co atom, are from rougher runs with fewer k-points, on the structure relaxed from parallel spins. With the two compared states relaxed and with the full k-points, this state lies 11.2 meV per Mn or Co atom below parallel spins. The list leaves out further states, from +9.7 up.", "This order ends lower than in the list, after a relaxation that shifts atoms by up to 0.06 Å."]}}